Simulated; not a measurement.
{"formula": "Ga2CrNpO8", "space_group": "Cmmm", "property": "band gap", "method": {"name": "HSE06, without phonons or spin–orbit coupling", "program": "dft", "known_error": "We have no test on such magnets, and in our tests on four magnetic dioxides of actinides HSE06 missed the measured gap by 0.3 eV on average."}, "notes": ["Whether the gap is direct is judged in the zone of the magnetic cell, which is twice as large as the crystal's primitive cell and folds its bands.", "Spin–orbit coupling, which is left out, splits a partly filled f shell, and may change this gap markedly.", "The remaining notes are on the crystal's structure and ground state.", "A partly filled 5f shell has several states in r²SCAN, and a calculation can end in one that is up to 0.1 eV per atom above the lowest, with another gap and another ranking of the magnetic orders.", "The ground state's moments on neptunium are the spins alone, without the orbital moments that spin–orbit coupling brings. The real moments on neptunium, and their order, may be quite different, or they may vanish.", "r²SCAN puts the filled 5f levels of neptunium too high and the empty ones too low, so the real gap may be much wider than r²SCAN's, as it was by 1.5 to 2 eV in our tests of three dioxides.", "r²SCAN can choose the wrong magnetic order, or give one to a crystal that really has none."], "caution": "The crystal's structure or ground state is in some doubt; see the notes after the results.", "structure": {"cell": {"a": 6.426, "b": 6.56, "c": 6.14}, "sites": [["Ga", "4k", 0, 0, 0.2343], ["Cr", "2b", 0.5, 0, 0], ["Np", "2c", 0.5, 0, 0.5], ["O", "4g", 0.2078, 0, 0], ["O", "4h", 0.1859, 0, 0.5], ["O", "8n", 0, 0.3025, 0.2354]], "relaxed_in": "r²SCAN", "starting_structure": "a calculated one from the Alexandria database"}, "values": {"band_gap_eV": 2.43, "gap_type": "indirect", "least_direct_gap_eV": 2.46, "band_gap_with_spin_orbit_eV": null}, "ground_state": {"method": "r²SCAN", "program": "dft", "energy_above_hull_meV_per_atom": 63, "band_gap_eV": 0.67, "band_gap_with_spin_orbit_eV": 0.66, "magnetic_order": "antiferromagnetic", "kind_of_order_is_decided_in_this_method": false}, "notes_on_the_results": {"notes": ["HSE06 with spin–orbit coupling isn't set up here for magnets. The change that the coupling makes in r²SCAN would leave a gap of 2.42 eV, but what it does to this partly filled shell there needn't hold in HSE06.", "The remaining notes are on the crystal's structure and ground state.", "The magnetic order is undecided, since the lowest states are too close to rank with confidence.", "The gap depends on the order: in r²SCAN and on the same k-points, another state, with a net moment of 3.0 μB per formula unit, has a gap that is 0.31 eV narrower."]}, "run_times": {"this_property": ["HSE06 single point with band energies, 2 runs (24 atoms, 30 k-points, bands at 7 k-points, spin-polarised): 7.8 to 11 min each on 16 vCPUs (Intel Xeon).", "PBEsol+U single point, 2 runs (24 atoms, 18 k-points, spin-polarised): 20 to 23 s each on 4 vCPUs (Intel Xeon).", "PBEsol+U search for the lowest filling of the orbitals (24 atoms, 18 k-points, spin-polarised, light settings): 2.6 min on 4 vCPUs (Intel Xeon).", "Together these used 5.1 vCPU-hours."]}}